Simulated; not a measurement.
{"series": "Crystals of M2(C7H8NO)2(Me)4 (C7H8NO is CC([O-])c1ccccn1; Me is [CH3-])", "what_changes": "the metal M, or the crystal's form", "about": "These values are gathered from the members' own records, and the series may have further members that aren't given here. A pair of members is compared in the methods that have both. The methods disagree on it if two put it in opposite orders, each by more than any stated margin, and it's otherwise too close to tell if one is within that margin. Signs are counted likewise. A percentage is null where the mean size is within the margin. Agreement between methods doesn't show that they're right.", "quantities": [{"quantity": "the static energy of sublimation, in kJ/mol", "methods_and_checks": ["Plane-wave PAW DFT in VASP 6.6.1, at 520 eV, without spin–orbit coupling. rev-vdW-DF2 relaxed the crystal, with its cell and in its starting symmetry unless a mode at Γ proved clearly unstable, and the free molecule. r²SCAN-D4, r²SCAN+rVV10 and, in all but the dearest crystals, PBE0-D4 are single points on those structures. The compound is taken to stay this crystal and to evaporate whole: melting, other crystal forms, the loss of a ligand and decomposition weren't calculated, so a value doesn't show that it can be sublimed. In a check against measurements, rev-vdW-DF2 met our marks for enthalpies and temperatures, but missed our mark for changes between like compounds. They're mostly halides, carbonyls, cyclopentadienyls and β-diketonates, with no amide or alkoxide. Some vibrations, single points and gases' shapes were redone after its first scores. On 69 measured crystals the enthalpy's mean error was 13% in rev-vdW-DF2, 13% in r²SCAN-D4, 19% in r²SCAN+rVV10 and 11% in PBE0-D4, with biases of +8%, +3%, +17% and +3%. Part of that is the measurements', as two of one compound differ by 13% on average, in the 39 that have several. In rev-vdW-DF2 the change between 92 like pairs was off by 14 kJ/mol (81% of its mean size), with the right sign in 40 of the 53 changes of 10 kJ/mol or more. On 29, the kelvins at which a measured pressure is reached were off by 8%, 12%, 8% and 12%, in that order of methods, and the pressures by a mean 1.0, 1.6, 1.0 and 1.7 powers of ten. For the 16 metal-organics, hypothetical packings included, log10 of the calculated pressure over the measured one averaged +1.2, +1.9, +0.1 and +2.4, and 9 M(acac)3's entropies of sublimation were 12 to 20% too high, which r²SCAN+rVV10's high enthalpies offset. Hypothetical packings were off by 24% in 25 enthalpies and 15% in 6 temperatures, in rev-vdW-DF2. The worst temperature, ZrBr4's, was off by -44%."], "members": [{"member": "Al2(C7H8NO)2(Me)4 in P2/c, hypothetical, packed as its analogue in COD 1542285", "rev-vdW-DF2": 160.7, "r²SCAN-D4": 150.5, "r²SCAN+rVV10": 166.2, "PBE0-D4": 145.8}, {"member": "Ga2(C7H8NO)2(Me)4 in P2/c, COD 1542285", "rev-vdW-DF2": 151.4, "r²SCAN-D4": 146.4, "r²SCAN+rVV10": 159.0, "PBE0-D4": 146.3}, {"member": "In2(C7H8NO)2(Me)4 in P2/c, hypothetical, packed as its analogue in COD 1542285", "rev-vdW-DF2": 159.2, "r²SCAN-D4": 151.7, "r²SCAN+rVV10": 168.4, "PBE0-D4": 150.6}], "agreement": {"margin": 2.0, "all methods": {"on_each_member's_sign": {"agree": 3, "disagree": 0}, "on_each_pair's_order": {"agree": 1, "disagree": 0, "too_close_to_tell": 2}}, "r²SCAN-D4 against rev-vdW-DF2": {"on_each_member's_sign": {"agree": 3, "disagree": 0}, "on_each_pair's_order": {"agree": 2, "disagree": 0, "too_close_to_tell": 1}, "mean_difference": -7.57, "mean_absolute_difference_as_percent_of_the_mean_size": 4.8, "mean_absolute_difference_in_changes_between_members_as_percent_of_their_mean_size": 55.9}, "r²SCAN+rVV10 against rev-vdW-DF2": {"on_each_member's_sign": {"agree": 3, "disagree": 0}, "on_each_pair's_order": {"agree": 2, "disagree": 0, "too_close_to_tell": 1}, "mean_difference": 7.43, "mean_absolute_difference_as_percent_of_the_mean_size": 4.7, "mean_absolute_difference_in_changes_between_members_as_percent_of_their_mean_size": 39.8}, "PBE0-D4 against rev-vdW-DF2": {"on_each_member's_sign": {"agree": 3, "disagree": 0}, "on_each_pair's_order": {"agree": 1, "disagree": 0, "too_close_to_tell": 2}, "mean_difference": -9.53, "mean_absolute_difference_as_percent_of_the_mean_size": 6.1, "mean_absolute_difference_in_changes_between_members_as_percent_of_their_mean_size": 105.4}}}]}